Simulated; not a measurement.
{"formula": "Tl2CaGeCl6", "space_group": "R-3", "property": "effective masses", "method": {"name": "r²SCAN+rVV10 without spin–orbit coupling or phonons, as the bare bands' conductivity masses, averaged over each edge's carriers at 300 K", "program": "The DFT code and BoltzTraP2 26.3.1", "known_error": "Without spin–orbit coupling, masses in compounds of Tl, Pb, Bi, Po or At can be far off, and in our tests on two lead chalcogenides were about four times the measured ones or more."}, "notes": ["A carrier's mass is the harmonic mean over directions.", "The distance to the next band is the least at one k-point, among the states within 0.1 eV of the edge.", "A density-of-states mass gives the effective density of states at 300 K, and can lie under the conductivity mass where a band isn't parabolic.", "Spin–orbit coupling on its heavy atoms can change the masses markedly.", "Coordinates of k are in the reciprocal axes of the conventional cell.", "The remaining notes are on the crystal's structure and ground state.", "Without spin–orbit coupling, the gap in r²SCAN+rVV10 of a halide of Tl or Pb is typically about 10% too narrow.", "With spin–orbit coupling a gap in r²SCAN+rVV10 is usually too narrow, so it needn't be nearer the real one than the gap without."], "caution": "The crystal's structure or ground state is in some doubt; see the notes after the results.", "values": {"electron_mass_mₑ": 1.1, "electron_masses_by_direction_mₑ": {"in the ab plane": 1.7, "along c": 0.65}, "electron_density_of_states_mass_mₑ": 1.2, "effective_density_of_conduction_states_at_300_K_per_cm3": 3.5e+19, "conduction_bottom_at": "zone-boundary point k = (0, 0, 1.5)", "distance_to_the_next_conduction_band_eV": 0.17, "hole_mass_mₑ": 1.6, "hole_masses_by_direction_mₑ": {"in the ab plane": 1.7, "along c": 1.5}, "hole_density_of_states_mass_mₑ": 1.4, "effective_density_of_valence_states_at_300_K_per_cm3": 4.3e+19, "valence_top_at": "zone-boundary point k = (0, 0, 1.5)", "distance_to_the_next_valence_band_eV": 0.79}, "structure": {"cell": {"a": 7.47, "c": 17.494}, "sites": [["Tl", "6c", 0, 0, 0.2605], ["Ca", "3a", 0, 0, 0], ["Ge", "3b", 0, 0, 0.5], ["Cl", "18f", 0.007, 0.4267, 0.2507]], "relaxed_in": "r²SCAN+rVV10", "starting_structure": "a calculated one from the Alexandria database"}, "ground_state": {"method": "r²SCAN+rVV10", "program": "dft", "energy_above_hull_meV_per_atom": 53, "magnetic_order": "none"}, "notes_on_the_results": {"notes": ["The remaining notes are on the crystal's structure and ground state.", "The crystal's relaxation moved far from the starting structure.", "The crystal's relaxation began in space group R3 with 10 atoms in the primitive cell, and ended within 0.03 Å of the higher symmetry of space group R-3."]}, "run_times": {"this_property": ["r²SCAN+rVV10 single point with band energies (10 atoms, 50 k-points, bands at 40 k-points): 30 s on 4 vCPUs (Intel Xeon).", "r²SCAN+rVV10 single point with band energies, 4 runs (10 atoms, 50 k-points): from 18 s (bands at 260 k-points) to 39 s (bands at 320 k-points) on 16 vCPUs, summing to 1.9 min.", "BoltzTraP2, band interpolation and Boltzmann transport (10 atoms, 3 bands, 538 irreducible k-points): 4 s on 4 vCPUs (Intel Xeon).", "Together these used 33 vCPU-minutes."]}}